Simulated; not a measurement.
{"step": "(EtCp)* → cyclo[C(CHCH3)CHCHCHCH]* + H*", "abbreviations": {"EtCp": "ethylcyclopentadienyl, C7H9"}, "face": "Ni₂Al₃(10-11)", "about": "Part of a network of reactions for the thermal atomic layer deposition of Ni2Al3 on itself. The slab was cut from the crystal at rev-vdW-DF2's lattice (a = 4.023, c = 4.895 Å), and is 8.5 Å thick, with its lowest 56% of atoms held and Al outermost. In rev-vdW-DF2 it had the lowest surface energy of 27 endings of 9 low-index faces that aren't polar, each in its smallest cell, at chemical potentials midway between those of the film's equilibria with its two neighbouring solids. In rev-vdW-DF2's tests of this slab with Cl, CO and an adatom, a finer k-mesh than the energies' moved an energy of adsorption by up to 0.01 eV (0.9%), a wider cell (where the site was the same) by 0.01 eV (0.9%), and more held layers by 0.04 eV (2.9%), where the percentages are of those energies' mean size.", "method": "Plane-wave PAW DFT in our DFT code. rev-vdW-DF2 made the structures and vibrations, from starts that learned potentials proposed, and r²SCAN+rVV10, optB88-vdW and RPBE are single points on those structures. optB88-vdW is close kin to rev-vdW-DF2, so their agreement shows little, and RPBE has no dispersion, so it binds large fragments too weakly. A star marks what is adsorbed. Each fragment is alone in its cell on a clean face, where a film that grows is crowded and rough. Energies are electronic, with no zero-point energy unless they say so. The slab is Al60Ni30, with its lowest 50 atoms held, in a cell of 1.21 nm² by 27.5 Å, with a dipole correction. Its k-mesh is 2×2 shifted for structures and 3×3 for energies, which are extrapolated from a Gaussian smearing of 0.2 eV. Each energy had a search for lower electronic states. rev-vdW-DF2's also tested for a magnet, and the other methods have spin only where it found one. Wavenumbers are with the slab held still, so by the reduced mass the stretch of a bond to one of its atoms is too low, by up to about half where that atom is much the lighter. Reactants and products are each at their lowest found, and apart, from runs that aren't among those timed here. Atoms count as bonded within 1.22 times the sum of their covalent radii plus 0.1 Å, and hollows of different stacking aren't told apart.", "search": "The learned potential PET-MAD began 18 scans and 40 guesses with the bonds half made, and refined the lowest, which it also tried at 24 other places. Another learned potential climbed from 32 copies of the lowest tops. DFT tried 4 of the lowest paths, and a lower one may exist. Moves between sites and conformers are taken to be faster than the step. One calculator jumped between all these structures, which is the likely cause of any warning on its trajectory's energy.", "known_errors": ["Against 15 barriers of small molecules on Ru, Rh, Ir and NiAl, derived from measurements (three are those of functionals that match molecular beams, one of them RPBE), the mean absolute error was 0.41 eV (46% of the mean size) in rev-vdW-DF2, 0.50 (55%) in r²SCAN+rVV10, 0.35 (39%) in optB88-vdW and 0.16 (18%) in RPBE. On average rev-vdW-DF2 put the 7 from the gas 0.56 eV (77%) too low, the 5 splittings on the surface 0.29 eV (31%) too low and the 3 recombinations 0.28 eV (22%) too high. In rev-vdW-DF2, 29 differences between them of over 0.2 eV (0.87 on average) were 58% off, and 86% had the right sign. So rev-vdW-DF2 missed our pass mark (0.2 eV and 25%, with differences under 50% off and 85% right in sign). RPBE met it. Trends between faces are barely tested. No measured case had a halogen, a precursor or a large ligand, or was on Mo or a silicide.", "A random 162 steps were searched again on PET-MAD alone, about three times as hard and from another seed. In rev-vdW-DF2 its top was over 0.1 eV lower (about 14% of a typical barrier) in 24, and that much higher in 11. Only 10 of the lower ones were converged saddles that lead to the products, and those were at most 0.5 eV lower.", "As a test of the program alone, VASP made r²SCAN+rVV10 single points on the same structures for 1099 steps of smaller fragments without spin. Its barriers differed from our DFT code's by a mean 0.004 eV (0.6% of their mean size), and by at most 0.03."], "outcome": "The top is a saddle that was converged on DFT's forces, with a negative curvature along its mode. DFT relaxations from its two sides gave the structures before and after it. Those could stop at 0.05 eV/Å, so either may be a shelf and no true minimum.", "top_above_the_reactants_eV": {"rev-vdW-DF2": 1.02, "r²SCAN+rVV10": 1.11, "optB88-vdW": 1.03, "RPBE": 1.13, "range": "0.11 eV, 10% of their mean size (0.09 eV without RPBE)"}, "reaction_energy_eV": {"rev-vdW-DF2": -0.3, "r²SCAN+rVV10": -0.39, "optB88-vdW": -0.3, "RPBE": -0.19, "range": "0.20 eV, 68% of their mean size (0.09 eV without RPBE)", "signs": "agree"}, "rates": {"about": "By transition-state theory, at kT/h over the highest in free energy of the top and the two sides, with no tunnelling, diffusion or count of equivalent paths. Where two fragments meet, a constant is per site, and is to be multiplied by both coverages. The adsorbate's atoms vibrate harmonically on a rigid slab, with imaginary modes and those under 50 cm⁻¹ raised to that, which understates the entropy of what is loosely bound.", "°C": [200, 300, 400], "forward": {"rev-vdW-DF2_zero_point_change_to_the_top_eV": -0.17, "rev-vdW-DF2_prefactor_over_the_top_at_300_°C_per_s": "7.0e+12", "log10_rate_constant_per_s": {"rev-vdW-DF2": [3.7, 5.3, 6.5], "r²SCAN+rVV10": [2.8, 4.6, 5.9], "optB88-vdW": [3.6, 5.3, 6.5], "RPBE": [2.6, 4.4, 5.7], "range": [1.1, 0.9, 0.8], "range_without_RPBE": [0.9, 0.7, 0.6]}}, "backward": {"rev-vdW-DF2_zero_point_change_to_the_top_eV": -0.04, "rev-vdW-DF2_prefactor_over_the_top_at_300_°C_per_s": "3.0e+12", "log10_rate_constant_per_s": {"rev-vdW-DF2": [-1.1, 1.3, 2.9], "r²SCAN+rVV10": [-3.0, -0.3, 1.6], "optB88-vdW": [-1.2, 1.2, 2.9], "RPBE": [-1.1, 1.3, 3.0], "range": [1.9, 1.6, 1.4], "range_without_RPBE": [1.9, 1.6, 1.3]}}}, "in_rev-vdW-DF2": {"apart": {"(EtCp)*": "C to 1 Al (×3)", "cyclo[C(CHCH3)CHCHCHCH]*": "C to 1 Al (×5)", "H*": "H to 1 Al"}, "along_the_path": {"before": {"eV_against_the_top_on_the_structures_mesh": -0.91, "parting_C5–H7_Å": 1.11, "bonded": "C to 1 Al (×3)"}, "top": {"eV_against_the_top_on_the_structures_mesh": 0.0, "parting_C5–H7_Å": 1.66, "bonded": "H to 1 Al; C to 1 Al (×3)"}, "after": {"eV_against_the_top_on_the_structures_mesh": -1.2, "parting_C5–H7_Å": 2.99, "bonded": "C to 1 Al (×5); H to 1 Al"}}, "at_the_top": {"bonds_to_the_slab_Å": {"H7–Al(s)": [1.72], "C8–Al(s)": [2.38], "C13–Al(s)": [2.09], "C15–Al(s)": [2.04]}, "own_bonds_Å": {"C1–C5": 1.5, "C5–C8": 1.42, "C8–C9": 1.47, "C9–C11": 1.38, "C11–C13": 1.48, "C8–C15": 1.53, "C13–C15": 1.56}, "bader_charge_e": -2.06, "bader_charges_e": {"C1": 0.04, "C5": -0.02, "C8": -0.29, "C9": -0.14, "C11": -0.15, "C13": -0.53, "C15": -0.56}, "work_function_eV": {"clean": 3.87, "with_it": 3.59}, "largest_move_of_a_slab_atom_Å": 0.34, "wavenumbers_cm-1": "830i 77 103 134 169 193 204 219 264 337 365 457 550 561 607 672 734 762 800 817 865 906 934 938 970 982 1012 1035 1076 1140 1151 1210 1260 1317 1336 1359 1415 1432 1455 1495 2909 2910 2944 2959 3011 3026 3084 3113", "structure_Å": "C1 0.00 0.00 3.48; H2 -1.08 0.02 3.69; H3 0.24 0.90 2.89; H4 0.54 0.08 4.44; C5 0.40 -1.26 2.77; H6 -0.08 -2.18 3.12; H7 -0.87 -1.23 1.70; C8 1.71 -1.44 2.27; C9 2.80 -0.47 2.46; H10 2.65 0.58 2.72; C11 4.02 -1.10 2.43; H12 4.96 -0.62 2.70; C13 3.90 -2.53 2.09; H14 4.47 -3.20 2.76; C15 2.37 -2.80 2.05; H16 2.06 -3.51 2.84; Al(s) -1.57 -1.52 0.16; Al(s) 1.29 -0.67 0.06; Al(s) 4.70 -2.74 0.17; Al(s) 1.86 -3.52 0.20"}}, "run_times": ["a search for a fragment's poses with the learned potential PET-MAD (106 atoms): 965 s on 16 vCPUs (AMD EPYC).", "a search for a step's saddles with the learned potential PET-MAD (106 atoms): 688 s on 16 vCPUs (AMD EPYC).", "rev-vdW-DF2 search for a saddle and its ends in our DFT code, with the learned potential PET-MAD choosing the steps, 2 runs (106 atoms): 621 to 1,520 s each on 16 vCPUs (AMD EPYC, Intel Xeon).", "rev-vdW-DF2 relaxation of a slab in our DFT code (90 atoms): 31 s on 16 vCPUs (AMD EPYC).", "rev-vdW-DF2 single point on a slab in our DFT code, with a search for lower electronic states, 3 runs (90 to 106 atoms): 22 to 587 s each on 16 vCPUs (AMD EPYC, Intel Xeon).", "r²SCAN+rVV10 single point on a slab in our DFT code, with a search for lower electronic states, 2 runs (90 to 106 atoms): 209 to 492 s each on 16 vCPUs (Intel Xeon).", "optB88-vdW single point on a slab in our DFT code, with a search for lower electronic states, 2 runs (90 to 106 atoms): 123 to 176 s each on 16 vCPUs (Intel Xeon).", "RPBE single point on a slab in our DFT code, with a search for lower electronic states, 2 runs (90 to 106 atoms): 45 to 205 s each on 16 vCPUs (AMD EPYC, Intel Xeon).", "searches for saddles and their ends with a learned potential, and not DFT (106 atoms): 17 s on one shared H100.", "rev-vdW-DF2 force constants of an adsorbate by finite differences in our DFT code, 3 runs (106 atoms): 490 to 1,064 s each on 16 vCPUs (AMD EPYC, Intel Xeon)."]}